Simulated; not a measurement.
{"formula": "Sc4Ru2In5", "space_group": "P2/m", "property": "Mössbauer parameters", "of": {"nucleus": "99Ru"}, "method": {"name": "r²SCAN", "program": "dft", "known_error": "In our tests its isomer shifts missed 11 measured ones by 0.06 mm/s on average, of a range of 1.9."}, "notes": ["The parameters are for atoms at rest. Velocities are for the γ ray of 89.4 keV. The coupling is eQVzz, for the excited level's tabulated quadrupole moment Q of +231 mb (Stone, IAEA, INDC(NDS)-0833, 2021).", "The isomer shift is against Ru metal, from the density at the nucleus by a straight line that is fitted to the measured shifts of 11 sites. Four of those are complex ions, which we calculated in salts of our own choice. We haven't compared this nucleus's calculated couplings with measured ones.", "Spin–orbit coupling is left out, which can move the gradients at and beside In. In our tests it moved some heavy elements' by next to nothing, and Bi's in Bi₂Se₃ by over half."], "structure": {"cell": {"a": 7.574, "b": 3.277, "c": 9.409, "beta": 95.28}, "sites": [["Sc", "2m", 0.2991, 0, 0.5576], ["Sc", "2m", 0.3229, 0, 0.1476], ["Ru", "2n", 0.4168, 0.5, 0.3537], ["In", "1b", 0, 0.5, 0], ["In", "2n", 0.0446, 0.5, 0.333], ["In", "2n", 0.3285, 0.5, 0.8476]], "relaxed_in": "r²SCAN", "starting_structure": "a calculated one from the Open Quantum Materials Database"}, "values": {"sites": {"Ru": {"isomer_shift_mm_per_s": -0.08, "quadrupole_coupling_mm_per_s": -0.61, "Vzz_1e21_V_per_m2": -7.86, "asymmetry": 0.59, "Vzz_axis": "at 87° to its shortest bond (to Sc)"}}}, "ground_state": {"method": "r²SCAN", "program": "dft", "energy_above_hull_meV_per_atom": 32, "magnetic_order": "none"}, "notes_on_the_results": {"notes": ["By Löwdin's projections, Ru's d orbitals hold 7.59 electrons, and dxy + dx²−y² − (dxz + dyz)/2 − dz² is −0.04, with z along the axis of Vzz. These counts move charge from anions to cations, so they compare only between sites with like neighbours, and to about 0.03 electron. A positive imbalance makes Vzz more positive, but uneven p orbitals, which aren't counted, often outweigh it."]}, "run_times": {"this_property": ["r²SCAN single point with electric field gradients, 2 runs (11 atoms): 15 s (400 k-points) and 20 s (780 k-points) on 16 vCPUs (AMD EPYC).", "r²SCAN single point (11 atoms, 378 k-points): 20 s on 16 vCPUs (AMD EPYC).", "Together these used 15 vCPU-minutes."]}}